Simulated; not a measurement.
{"step": "Ru(C2H5)Cp(CO)2* + O* → Ru(C2H4)Cp(CO)2* + OH*", "covered_by": "O*, 8 in the cell, or 5.0 a nm²", "abbreviations": {"Cp": "cyclopentadienyl, C5H5"}, "face": "Ru(0001)", "about": "Part of a network of reactions for the thermal atomic layer deposition of Ru on itself. The slab was cut from the crystal at rev-vdW-DF2's lattice (a = 2.711, c = 4.276 Å), and is 6.4 Å thick, with its lowest 50% of atoms held. In rev-vdW-DF2's tests of this slab with Cl, CO and an adatom, a finer k-mesh than the energies' moved an energy of adsorption by up to 0.01 eV (0.5%), a wider cell (where the site was the same) by 0.01 eV (0.6%), and more held layers by 0.07 eV (3.3%), where the percentages are of those energies' mean size.", "method": "Plane-wave PAW DFT in our DFT code. rev-vdW-DF2 made the structures and vibrations, from starts that learned potentials proposed, and r²SCAN+rVV10, optB88-vdW and RPBE are single points on those structures. optB88-vdW is close kin to rev-vdW-DF2, so their agreement shows little. RPBE has no dispersion, so it binds large fragments too weakly, to the slab and to each other. A star marks what is adsorbed. Energies are electronic, with no zero-point energy unless they say so. PET-MAD ran with D3 dispersion. The slab is Ru100, with its lowest 50 atoms held, in a cell of 1.59 nm² by 25 Å, with a dipole correction. Its k-mesh is 2×2 shifted for structures and 3×3 shifted for energies, which are extrapolated from a Gaussian smearing of 0.2 eV. Each energy had a search for lower electronic states. rev-vdW-DF2's also tested for a magnet, and the other methods have spin only where it found one. In a bond or a structure the slab's atoms are marked (s) and the layer's (l), and z is from the slab's highest atom under the layer alone. Atoms count as bonded within 1.22 times the sum of their covalent radii plus 0.1 Å, and hollows of different stacking aren't told apart. Wavenumbers are with the slab held still, so by the reduced mass the stretch of a bond to one of its atoms is too low, by up to about half where that atom is much the lighter. The layer is held still too, so the stretch of a heavy atom's bond to one of its light atoms can be several times too low. The layer's copies are spectators, and whatever the equation names is added to them. Every structure has that same count, which stay whole on the slab but are arranged anew, and its energy is taken against the layer alone, as its own search arranged it, which needn't be the lowest way. What is added can squeeze the spectators into the rest of a small cell, which can cost more than on a wide face at this coverage. Only a metal atom that is added, bare or in a complex, may bond to spectators, and not if one of its ligands is their like. Any other bond to one counts as another species, and so as another step. Whether such a layer would form, or last at a process's temperature, isn't tested here. Each reactant and product is at its lowest found, in a cell of its own with the whole layer. But Ru(C2H5)Cp(CO)2* was sought by landing the free molecule, so a lower form may lie behind a barrier. A path may pass through such a form, and the values still count from the given one.", "the_layer_alone_in_rev-vdW-DF2": {"copies_by_their_bonds": {"O to 3 Ru": 8}}, "search": "The learned potential PET-MAD began 18 scans and 40 guesses with the bonds half made, tried tops in 112 further arrangements of the spectators, and refined the lowest. DFT tried 3 of its lowest paths, and a lower one may exist. Moves between sites, of the spectators too, are taken to be faster than the step.", "known_errors": ["Against 15 barriers of small molecules on Ru, Rh, Ir and NiAl, derived from measurements (three are those of functionals that match molecular beams, one of them RPBE), the mean absolute error was 0.41 eV (46% of the mean size) in rev-vdW-DF2, 0.50 (55%) in r²SCAN+rVV10, 0.35 (39%) in optB88-vdW and 0.16 (18%) in RPBE. On average rev-vdW-DF2 put the 7 from the gas 0.56 eV (77%) too low, the 5 splittings on the surface 0.29 eV (31%) too low and the 3 recombinations 0.28 eV (22%) too high. In rev-vdW-DF2, 29 differences between them of over 0.2 eV (0.87 on average) were 58% off, and 86% had the right sign. So rev-vdW-DF2 missed our pass mark (0.2 eV and 25%, with differences under 50% off and 85% right in sign). RPBE met it. Trends between faces are barely tested. No measured case had a halogen, a precursor or a large ligand, or was on Mo or a silicide.", "In all 26 whole reactions that were checked against tabulated enthalpies (of metal halides, carbonyls and RuO₄), all four methods put the way from the gaseous precursor to the film too far uphill, by a mean 1.6 to 1.9 eV a molecule (47% to 57% of the mean size). Their spread doesn't show this error, and how it's shared among the steps is unknown.", "That check is of clean faces. Among spectators only two values were checked, water's binding among O on Ru and CO's barrier to burning among O on Rh (with 0.44 of a layer, against the measured 0.5), and the mean absolute error was 0.18 eV (20% of the mean size) in rev-vdW-DF2, 0.33 (37%) in r²SCAN+rVV10, 0.18 (21%) in optB88-vdW and 0.27 (30%) in RPBE. These are too few for a pass.", "A lower arrangement may exist. A fragment that is no step's reactant has seldom had such a start.", "Of 161 random states and tops on covered faces, a search twice as long from another seed found one lower by over 0.1 eV for 29 (18%), by 1.12 eV at most, and only a higher one for 25. It found one for 1 of the 2 that had none.", "In 14 random cases with no spin in the narrower cells, VASP's r²SCAN+rVV10 gave the saddles' heights over their two ends within 0.008 eV of this program's on average (1.0% of their mean size), and 0.04 eV at worst."], "outcome": "The top is a saddle that was converged on DFT's forces, with a negative curvature along its mode. DFT relaxations from its two sides gave the structures before and after it. Those could stop at 0.05 eV/Å, so either may be a shelf and no true minimum.", "top_above_the_reactants_eV": {"covered": {"rev-vdW-DF2": 1.66, "r²SCAN+rVV10": 1.65, "optB88-vdW": 1.79, "RPBE": 2.06, "range": "0.41 eV, 23% of their mean size (0.14 eV without RPBE)"}, "clean": {"rev-vdW-DF2": 1.67, "r²SCAN+rVV10": 1.72, "optB88-vdW": 1.74, "RPBE": 1.99}}, "rise_of_the_top_from_the_clean_face_eV": {"rev-vdW-DF2": 1.09, "r²SCAN+rVV10": 1.16, "optB88-vdW": 1.12, "RPBE": 1.31, "range": "0.22 eV, 19% of their mean size (0.07 eV without RPBE)", "signs": "agree"}, "rates": {"about": "By transition-state theory, at kT/h over the highest in free energy of the top and the two sides, with no tunnelling, diffusion or count of equivalent paths. Where two fragments meet, a constant is per site, and is to be multiplied by both coverages. The adsorbate's atoms vibrate harmonically on a rigid slab, with imaginary modes and those under 50 cm⁻¹ raised to that, which understates the entropy of what is loosely bound. They leave out the layer's own vibrations and the entropy of its arrangements. The products apart have no energy here, so no rise to them is counted.", "°C": [200, 300, 400], "forward": {"rev-vdW-DF2_zero_point_change_to_the_top_eV": -0.19, "rev-vdW-DF2_prefactor_over_the_top_at_300_°C_per_s": "7.0e+11", "log10_rate_constant_per_s": {"rev-vdW-DF2": [-3.9, -1.1, 0.9], "r²SCAN+rVV10": [-3.8, -1.0, 0.9], "optB88-vdW": [-5.3, -2.3, -0.2], "RPBE": [-8.2, -4.7, -2.2], "range": [4.4, 3.7, 3.1], "range_without_RPBE": [1.5, 1.3, 1.1]}}}, "in_rev-vdW-DF2": {"apart": {"Ru(C2H5)Cp(CO)2*": "Ru to 3 Ru; C to 3 Ru; O to 1 Ru; C to 1 Ru", "O*": "O to 3 Ru"}, "along_the_path": {"before": {"eV_against_the_top_on_the_structures_mesh": -1.67, "parting_C5–H6_Å": 1.1, "forming_H6–O23_Å": 3.78, "bonded": "Ru to 3 Ru; C to 3 Ru (×2); O to 1 Ru (×2); O to 3 Ru"}, "top": {"eV_against_the_top_on_the_structures_mesh": 0.0, "parting_C5–H6_Å": 1.45, "forming_H6–O23_Å": 1.21, "bonded": "Ru to 3 Ru; C to 1 Ru; H to 1 Ru; C to 3 Ru (×2); O to 1 Ru (×2); O to 3 Ru"}, "after": {"eV_against_the_top_on_the_structures_mesh": -0.86, "parting_C5–H6_Å": 2.91, "forming_H6–O23_Å": 0.98, "bonded": "Ru to 3 Ru; C to 1 Ru; C to 3 Ru (×2); O to 1 Ru (×2); O to 3 Ru"}}, "at_the_top": {"bonds_to_the_slab_Å": {"Ru1–Ru(s)": [2.72, 2.79, 3.0], "C5–Ru(s)": [2.4], "H6–Ru(s)": [1.92], "C19–Ru(s)": [2.07, 2.1, 2.49], "O20–Ru(s)": [2.24], "C21–Ru(s)": [2.06, 2.33, 2.49], "O22–Ru(s)": [2.22], "O23–Ru(s)": [2.05, 2.06, 2.13]}, "own_bonds_Å": {"Ru1–C2": 2.24, "C2–C5": 1.52, "Ru1–C9": 2.3, "Ru1–C11": 2.36, "C9–C11": 1.43, "Ru1–C13": 2.3, "C11–C13": 1.43, "Ru1–C15": 2.22, "C13–C15": 1.43, "Ru1–C17": 2.22, "C9–C17": 1.42, "C15–C17": 1.44, "Ru1–C19": 2.14, "C19–O20": 1.26, "Ru1–C21": 2.0, "C21–O22": 1.24, "H6–O23": 1.21}, "bader_charge_e": -1.33, "bader_charges_e": {"Ru1": 0.67, "C2": -0.12, "C5": -0.29, "C9": -0.07, "C11": -0.09, "C13": -0.08, "C15": -0.09, "C17": -0.09, "C19": 0.39, "O20": -1.06, "C21": 0.46, "O22": -1.07, "O23": -0.92}, "work_function_eV": {"the_layer_alone": 5.69, "with_it": 4.68}, "wavenumbers_cm-1": "1317i 59 64 71 104 123 148 157 181 204 234 271 282 289 295 302 309 315 345 360 367 388 410 418 440 486 553 562 569 577 633 699 798 813 818 838 849 873 910 917 983 989 994 1003 1037 1050 1104 1108 1146 1202 1239 1295 1326 1337 1343 1399 1404 1406 1473 1577 2787 2930 2946 3003 3049 3129 3143 3150 3160", "to_the_nearest_spectators_Å": ["O23–O(l) 2.73", "H8–O(l) 2.73", "C19–O(l) 2.82"], "structure_Å": "Ru1 0.00 0.00 2.27; C2 1.38 -1.60 3.01; H3 1.62 -1.22 4.02; H4 0.76 -2.49 3.12; C5 2.71 -1.93 2.35; H6 2.76 -3.30 1.88; H7 3.32 -2.52 3.09; H8 3.37 -1.06 2.20; C9 -1.87 0.25 3.59; H10 -2.74 -0.39 3.45; C11 -1.66 1.52 2.97; H12 -2.38 2.06 2.36; C13 -0.37 1.99 3.36; H14 0.08 2.93 3.05; C15 0.22 1.02 4.23; H16 1.19 1.10 4.71; C17 -0.72 -0.06 4.37; H18 -0.59 -0.96 4.97; C19 -0.96 -1.72 1.44; O20 -1.89 -2.36 2.00; C21 1.67 0.83 1.56; O22 2.57 1.52 2.05; O23 2.85 -4.37 1.34; Ru(s) -1.24 -0.39 -0.12; Ru(s) 1.46 -0.43 -0.07; Ru(s) 0.11 1.87 -0.07; Ru(s) 2.88 -2.65 0.08; Ru(s) 0.13 -2.75 -0.03; Ru(s) -2.63 -2.78 -0.07; Ru(s) 2.86 1.93 -0.12; Ru(s) 1.49 -5.11 -0.02; Ru(s) 4.20 -5.08 -0.03; O(l) 4.14 -6.77 1.12; O(l) 5.43 0.42 1.19; O(l) 0.12 -4.32 1.23"}}, "notes": ["Some of the clean face's values are from a cell of another width."], "run_times": ["a search for a fragment's layers with the learned potential PET-MAD (137 atoms): 3,325 s on 16 vCPUs (AMD EPYC).", "anneals by molecular dynamics, and relaxations with a learned potential, and not DFT (108 atoms): 91 s on one shared H100.", "relaxations with a learned potential, and not DFT (108 atoms): 1 s on one shared H100.", "rev-vdW-DF2 relaxation of a slab in our DFT code, 4 runs (108 atoms): 76 to 169 s each on 16 vCPUs (AMD EPYC).", "rev-vdW-DF2 single point on a slab in our DFT code, with a search for lower electronic states, 4 runs (108 to 131 atoms): 48 to 3,079 s each on 16 vCPUs (AMD EPYC, Intel Xeon).", "a search for a fragment's poses with the learned potential PET-MAD (122 atoms): 853 s on 16 vCPUs (AMD EPYC).", "a search for a step's saddles with the learned potential PET-MAD, 2 runs (123 to 131 atoms): 2,117 to 3,431 s each on 16 vCPUs (AMD EPYC).", "a search for a fragment's poses among spectators with the learned potential PET-MAD (130 atoms): 1,267 s on 16 vCPUs (AMD EPYC).", "rev-vdW-DF2 search for a saddle and its ends in our DFT code, with the learned potential PET-MAD choosing the steps (131 atoms): 2,002 s on 16 vCPUs (AMD EPYC).", "r²SCAN+rVV10 single point on a slab in our DFT code, with a search for lower electronic states, 2 runs (108 to 131 atoms): 403 to 954 s each on 16 vCPUs (AMD EPYC, Intel Xeon).", "optB88-vdW single point on a slab in our DFT code, with a search for lower electronic states, 2 runs (108 to 131 atoms): 111 to 145 s each on 16 vCPUs (AMD EPYC).", "RPBE single point on a slab in our DFT code, with a search for lower electronic states, 2 runs (108 to 131 atoms): 74 to 460 s each on 16 vCPUs (AMD EPYC, Intel Xeon).", "rev-vdW-DF2 force constants of an adsorbate by finite differences in our DFT code, 4 runs (131 atoms): 1,546 to 2,120 s each on 16 vCPUs (AMD EPYC)."]}